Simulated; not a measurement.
{"formula": "C16H10CdCl2N10S2", "space_group": "P-1", "property": "band gap", "method": {"name": "HSE06, without phonons or spin–orbit coupling, but for the values that name the coupling", "program": "dft", "known_error": "In our tests on 150 semiconductors to which it gave 1 to 4 eV, HSE06 missed the measured gap by 0.3 eV on average, and was up to about 1 eV too narrow in ionic ones."}, "notes": ["Coordinates of k are in the reciprocal axes of the conventional cell."], "structure": {"cell": {"a": 5.709, "b": 7.663, "c": 12.187, "alpha": 107.05, "beta": 90.59, "gamma": 90.99}, "sites": [["Cd", "1a", 0, 0, 0], ["C", "2i", 0.0069, 0.1286, 0.2823], ["C", "2i", 0.0314, 0.394, 0.7127], ["C", "2i", 0.0689, 0.7914, 0.5085], ["C", "2i", 0.1655, 0.7196, 0.3127], ["C", "2i", 0.1673, 0.4044, 0.6207], ["C", "2i", 0.2198, 0.8158, 0.4258], ["C", "2i", 0.2993, 0.0348, 0.7726], ["C", "2i", 0.4993, 0.7625, 0.957], ["N", "2i", 0.1056, 0.9682, 0.8119], ["N", "2i", 0.1156, 0.8811, 0.626], ["N", "2i", 0.1226, 0.3149, 0.5122], ["N", "2i", 0.3125, 0.9855, 0.6601], ["N", "2i", 0.3229, 0.1848, 0.0708], ["H", "2i", 0.0789, 0.4727, 0.7996], ["H", "2i", 0.1696, 0.204, 0.287], ["H", "2i", 0.2774, 0.7309, 0.2438], ["H", "2i", 0.3736, 0.9035, 0.4479], ["H", "2i", 0.4309, 0.1201, 0.8283], ["S", "2i", 0.2532, 0.6905, 0.9972], ["Cl", "2i", 0.414, 0.547, 0.6488]], "relaxed_in": "r²SCAN+rVV10", "starting_structure": "a measured one from the Crystallography Open Database"}, "values": {"band_gap_eV": 3.73, "gap_type": "indirect", "valence_top_at": "zone-boundary point k = (0, 0.5, −0.5)", "conduction_bottom_at": "zone-boundary point k = (0.5, −0.5, 0.5)", "least_direct_gap_eV": 3.83, "least_direct_gap_at": "zone-boundary point k = (0, 0.5, −0.5)", "band_gap_with_spin_orbit_eV": 3.73}, "ground_state": {"method": "r²SCAN+rVV10", "program": "dft", "energy_above_hull_meV_per_atom": 308, "band_gap_eV": 2.86, "magnetic_order": "none"}, "notes_on_the_results": {"notes": ["Spin–orbit coupling doesn't change the gap in r²SCAN on this structure, and so is taken not to change HSE06's.", "The remaining notes are on the crystal's structure and ground state.", "Its volume ends 5% smaller than in the measured structure from which it began. The calculation leaves out thermal and zero-point expansion."]}, "run_times": {"this_property": ["HSE06 single point with band energies (41 atoms, 24 k-points, bands at 5 k-points): 31 s on 32 vCPUs (AMD EPYC).", "r²SCAN single point, 2 runs (41 atoms): 12 s (24 k-points) and 17 s (90 k-points) on 16 vCPUs (AMD EPYC).", "r²SCAN single point with band energies, 3 runs (41 atoms, 24 k-points): from 19 s (bands at 67 k-points) to 26 s (bands at 45 k-points) on 16 vCPUs (AMD EPYC), summing to 65 s.", "r²SCAN+SOC single point with band energies (41 atoms, 24 k-points, with a search for the band edges over many further k-points): 38 s on 16 vCPUs (AMD EPYC).", "Together these used 52 vCPU-minutes.", "Of these, the runs added for a study of the band edges with spin–orbit coupling (methods run: r²SCAN, r²SCAN+SOC) used 35 vCPU-minutes.", "A calculation may also rest on runs that weren't added for it."]}}